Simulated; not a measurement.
{"formula": "PdSi", "space_group": "Pnma", "property": "Seebeck coefficient against doping and temperature", "of": {"carriers": "electrons"}, "method": {"name": "Boltzmann equation at a constant relaxation time, on r²SCAN's bands with spin–orbit coupling", "program": "The DFT code and BoltzTraP2 26.3.1", "known_error": "In our tests on six undoped semimetals at 300 K, it had the wrong sign in four, and missed the measured coefficients by 9 to 177 μV/K. In later tests with the DFT code on ScAs and WSi₂, whose bands overlap by over 1 eV, it had the right signs, and missed their small coefficients by up to 7 μV/K. Our only test on a doped crystal whose bands overlap by over 0.1 eV in r²SCAN was Cu₃SbSe₄, which is really a semiconductor, and there it missed measured coefficients by up to 340 μV/K."}, "notes": ["Each mass is that of one parabolic band with as many electrons and the same conductivity or Seebeck coefficient. Those are of the electrons alone, and count the undoped crystal's own among them.", "The values without an axis are for grains of all orientations side by side.", "While one sign of carrier conducts, the coefficient depends on how the relaxation time changes with energy, and not on its length. The second set of values has scattering in proportion to the density of states, which in doped crystals missed measurements by more, nearly always falling short, and sometimes had the wrong sign. Among undoped semimetals it had the measured sign in CoSi, NbP, NbAs, TaAs and ScAs, but on r²SCAN's bands not in Fe₂VAl.", "Doping only moves the Fermi level in the static crystal's bands, which is crude at 10²¹ per cm³. Phonon drag and polarons are left out, and whether the crystal can be so doped or so heated isn't calculated."], "caution": "Some of these results are doubtful; see the notes after them.", "structure": {"cell": {"a": 5.582, "b": 3.451, "c": 6.132}, "sites": [["Pd", "4c", 0.0029, 0.25, 0.1912], ["Si", "4c", 0.1761, 0.25, 0.5723]], "relaxed_in": "r²SCAN", "starting_structure": "a measured one from the Crystallography Open Database"}, "values": {"seebeck_coefficient_microvolt_per_K": null}, "ground_state": {"method": "r²SCAN", "program": "dft", "energy_above_hull_meV_per_atom": 2, "magnetic_order": "none"}, "notes_on_the_results": {"notes": ["The interpolation misses further points by about 18 meV, which is more than our check allows. So the figures are only a guide, and aren't counted as this crystal's values.", "The undoped crystal's own electrons and holes change the coefficient by 10 μV/K or more up to 10²¹ per cm³ at 300 K, up to 10²¹ at 600 K and up to 10²¹ at 900 K, and the second set's often at heavier doping and lower temperature too. Those values hang on the overlap, and on giving electrons and holes the same relaxation time.", "The bands have an overlap of 2.22 eV, against an overlap of 2.08 eV without spin–orbit coupling. A narrow gap or an overlap can change much with the method, and these results with it.", "Within 0.3 eV of their bottom, the conduction bands have minima at a point near k = (0, 0.44, 0.13) (4 valleys). Here k is in the reciprocal axes of the conventional cell. Valleys with a barrier of under 15 meV between them count as one.", "BoltzTraP2 interpolated the bands from 829 k-points that symmetry leaves distinct, and misses further points in and around the overlap by about 18 meV.", "If the real crystal has a gap, even HSE06 may leave it too narrow or closed, since the structure was relaxed without one, which can move the bonds that set it.", "The undoped values hang on the overlap, and the coefficient above all on the assumption that electrons and holes have the same relaxation time. At 300, 600 and 900 K the two sets disagree even in its sign, so the bands alone don't settle it.", "The highest power factor is sought among the dopings of 10¹⁷ to 10²¹ per cm³ that give the coefficient the carriers' own sign, and leave the Fermi level within 0.5 eV of the overlap. At 300 and 900 K it is still rising at one of those limits. At 300, 600 and 900 K its coefficient is under 100 μV/K in size, so the carriers' own conduction of heat would leave a poor thermoelectric."]}, "run_times": {"this_property": ["r²SCAN+SOC single point with band energies, 4 runs (8 atoms, 450 k-points): from 14 s (bands at 69 k-points) to 28 s (bands at 258 k-points) on 16 vCPUs (AMD EPYC), summing to 89 s.", "BoltzTraP2, band interpolation and Boltzmann transport (8 atoms, 9 bands, 829 irreducible k-points): 33 s on 4 vCPUs (Intel Xeon).", "BoltzTraP2, band interpolation and search for valleys (8 atoms, 9 bands, 829 irreducible k-points): 28 s on 4 vCPUs (Intel Xeon).", "Together these used 28 vCPU-minutes."]}}